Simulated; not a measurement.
{"formula": "Ba3Sc2O5F2", "space_group": "I4/mmm", "property": "relaxed structure and formation energy", "method": {"name": "r²SCAN", "program": "dft", "known_error": "On oxides and halides in our tests, it missed measured formation enthalpies by 0.07 eV per atom and volumes by 1% on average. Its competing phases and elements may have used any of our builds. Put on one zero, their energies agreed within 0.13 meV per atom in nine of ten, but about one magnetic run in fifty ended in another state."}, "notes": ["A learned potential took the relaxation's first steps, and DFT finished it. No distortion of lower symmetry was looked for, except any that an order of spins or orbitals brings, so the crystal may be unstable against one.", "The hull is built from a list of measured and predicted phases of these elements, in the same method. Most of those were relaxed by a learned potential and then loosely by DFT, which in a few left the potential's cell as it was.", "In our tests the cohesive energies of 22 transition metals missed by 0.4 eV per atom on average, and a compound carries its elements' errors in proportion.", "A label such as Ba1 counts that element's sites, in the structure's order.", "The formation energy is relative to bcc Ba, hcp Sc (ferromagnetic in r²SCAN, unlike the real metal; the moments lower that metal by about 40 meV per Sc atom), O₂ molecules and F₂ molecules.", "Our list of phases has no other structure of this formula, so none was compared.", "The gap in r²SCAN is typically 20 to 30% too narrow, by our tests."], "values": {"formation_energy_eV_per_atom": -3.659, "energy_above_hull_meV_per_atom": 0, "cohesive_energy_eV_per_atom": 6.17, "band_gap_eV": 4.45, "gap_is_direct": false, "least_direct_gap_eV": 4.65, "density_g_per_cm3": 5.39, "volume_Å3_per_atom": 15.92, "magnetic_order": "none", "dimensions_of_bonding": 3, "is_polar": false, "nearest_neighbours_Å": {"Sc–O": 2.0, "Sc–F": 2.43, "Ba–O": 2.65}, "neighbours": {"Ba1": "12 O (4 at 2.94 and 8 at 3.06 Å) [BaO₁₂ cuboctahedron]", "Ba2": "4 O at 2.65 Å and 5 F (1 at 2.75 and 4 at 2.99 Å)", "Sc": "5 O (1 at 2.00 and 4 at 2.09 Å) and 1 F at 2.43 Å [ScO₅F octahedron, uneven bonds, angles 83 to 97°]", "O1": "2 Sc at 2.00 Å (180° apart) and 4 Ba at 2.94 Å", "O2": "2 Sc at 2.09 Å (167° apart) and 4 Ba (2 at 2.65 and 2 at 3.06 Å)", "F": "1 Sc at 2.43 Å and 5 Ba (1 at 2.75 and 4 at 2.99 Å)"}, "shortest_distances_of_other_pairs_Å": {"Ba–Sc": 3.49, "Ba–Ba": 3.89, "Sc–Sc": 4.0}, "lowest_mixture_of_other_formulas": [{"formula": "Ba2ScO3F", "space_group": "P4/nmm", "share_of_atoms": 0.778, "formation_energy_eV_per_atom": -3.549, "structure_is_from": "OQMD"}, {"formula": "Sc2O3", "space_group": "Ia-3", "share_of_atoms": 0.139, "formation_energy_eV_per_atom": -3.857, "structure_is_from": "the Materials Project"}, {"formula": "BaF2", "space_group": "Fm-3m", "share_of_atoms": 0.083, "formation_energy_eV_per_atom": -4.183, "structure_is_from": "the Materials Project"}], "energy_above_that_mixture_meV_per_atom": -14}, "structure": {"cell": {"a": 4.154, "c": 22.146}, "sites": [["Ba", "2a", 0, 0, 0], ["Ba", "4e", 0, 0, 0.1755], ["Sc", "4e", 0, 0, 0.4097], ["O", "2b", 0, 0, 0.5], ["O", "8g", 0, 0.5, 0.1014], ["F", "4e", 0, 0, 0.2998]], "relaxed_in": "r²SCAN", "before_relaxation": {"source": "a calculated one, made by putting other elements into a structure from the Materials Project or the Crystallography Open Database and relaxing it with the learned potential PET-OMat", "space_group": "I4/mmm", "cell": {"a": 4.189, "c": 22.649}, "sites": [["Ba", "2a", 0, 0, 0], ["Ba", "4e", 0, 0, 0.175], ["Sc", "4e", 0, 0, 0.411], ["O", "2b", 0, 0, 0.5], ["O", "8g", 0, 0.5, 0.1005], ["F", "4e", 0, 0, 0.298]]}}, "notes_on_the_results": {"notes": ["Through its 12 O, Ba1 shares faces with 6 Ba and 8 Sc, and corners with 12 Ba. Through its 4 O and 5 F, Ba2 shares faces with 5 Ba and 4 Sc, edges with 4 Ba, and corners with 8 Ba and 1 Sc. Through its 5 O and 1 F, Sc shares faces with 8 Ba, and corners with 1 Ba and 5 Sc (Sc–O–Sc 167 to 180°).", "The relaxed crystal is itself among the listed phases, one from Alexandria.", "No moments survive from a start with parallel spins.", "The band gap is indirect, from the zone-boundary point k = (0.5, 0.5, 0) to the zone-boundary point k = (0, 0, 1). The least direct gap lies at the zone-boundary point k = (0, 0, 1). Here k is in the reciprocal axes of the conventional cell."]}, "run_times": {"relaxation_and_ground_state": ["The learned potential PET-MAD, first guess at the structure, which DFT may not use (12 atoms): 11 s on 4 vCPUs (Intel Xeon).", "r²SCAN single point, 2 runs (12 atoms): 8 s (49 k-points, spin-polarised) and 13 s (243 k-points) on 4 vCPUs (AMD EPYC).", "r²SCAN relaxation (12 atoms, 49 k-points, 6 steps): 13 s on 4 vCPUs (AMD EPYC).", "r²SCAN single point with band energies, 2 runs (12 atoms, 49 k-points): 9 s (bands at 10 k-points) and 14 s (bands at 53 k-points) on 4 vCPUs (AMD EPYC).", "Together these used 4.5 vCPU-minutes."]}}